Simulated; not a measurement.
{"formula": "PtRhTe6", "space_group": "R-3", "property": "orbital make-up of the electronic states", "method": {"name": "r²SCAN+rVV10, with Löwdin's projections of the states", "program": "our DFT code", "known_error": "In our tests on 61 crystals, our DFT code and VASP agreed within 0.05 eV on a centre and 1 point on a share nine times in ten, but another choice of orbitals often changes a share by 10 to 60% of itself, and typically moves a centre by 0.1 eV, or by 0.3 for an early metal's d and 0.7 for a metal's p."}, "notes": ["Our DFT code projects the states on free atoms' orbitals, made orthogonal by Löwdin's method, and our own script averages over energy, so counts and shares are approximate.", "A shell's centre is the mean energy of the middle 80% of its filled states, over all its element's atoms, and its marks are the means around their 10% and 90% points. Its count includes its share of the bonds, so a formally empty shell has one too.", "Energies are from the Fermi level, and states are counted down to −12 eV, or −17 for Te 5s and Te 5p. A shell may have gaps between its marks, so its centre is a mean and needn't be a level. Weight in a distant band can pull a mark far out, and the centre too.", "Densities of states are of both spins, and are converged to about 5%, except beside narrow peaks and in dips. Those at the Fermi level are averaged over about 0.1 eV, so beside a steep edge they take in its tail.", "The rest of the states lies in shells that aren't named, such as most elements' outer s, or in no orbital, as between the atoms. Most metals' empty p shells aren't projected on, so their neighbours' counts and shares take in part of that weight.", "These states are calculated without spin–orbit coupling, which would split Pt 5d and Te 5p."], "structure": {"cell": {"a": 6.585, "c": 16.07}, "sites": [["Pt", "3a", 0, 0, 0], ["Rh", "3b", 0, 0, 0.5], ["Te", "18f", 0.0049, 0.303, 0.2495]], "relaxed_in": "r²SCAN+rVV10", "starting_structure": "a calculated one from the Alexandria database"}, "values": {"filled_shells": {"Pt 5d": {"electrons_per_atom": 8.8, "centre_eV": -4.35, "lower_mark_eV": -6.0, "upper_mark_eV": -2.5}, "Rh 4d": {"electrons_per_atom": 8.3, "centre_eV": -3.19, "lower_mark_eV": -5.4, "upper_mark_eV": -1.6}, "Te 5s": {"electrons_per_atom": 1.9, "centre_eV": -11.71, "lower_mark_eV": -13.2, "upper_mark_eV": -6.8}, "Te 5p": {"electrons_per_atom": 4.0, "centre_eV": -3.55, "lower_mark_eV": -6.5, "upper_mark_eV": -0.9}}, "states_at_the_fermi_level_per_eV_per_atom": 0.42, "mean_states_per_eV_per_atom_in_ranges_from_the_fermi_level": {"−1.5 to 0 eV": 0.49, "−0.3 to 0 eV": 0.4, "0 to 0.3 eV": 0.41, "0 to 1.5 eV": 0.6}, "shares_at_the_fermi_level_percent": {"Te 5p": 75, "Rh 4d": 11, "Pt 5d": 6, "Te 5s": 5, "the rest": 3}, "states_at_the_fermi_level_per_eV_per_atom_of_its_element": {"Pt 5d": 0.22, "Rh 4d": 0.36, "Te 5s": 0.026, "Te 5p": 0.42}}, "ground_state": {"method": "r²SCAN+rVV10", "program": "our DFT code", "energy_above_hull_meV_per_atom": 87, "magnetic_order": "none"}, "notes_on_the_results": {"notes": ["Within 1.5 eV of the Fermi level the density of states, per eV and atom and averaged over about 0.1 eV, is highest (0.91) at the lower end of that range. Within 1.5 eV of the Fermi level it is lowest (0.34) at −0.35 eV."]}, "run_times": {"this_property": ["Our DFT code, r²SCAN+rVV10 single point with density of states (8 atoms, 7×7×7 k-mesh, 12×12×12 k-mesh for the density of states): 26 s on 16 vCPUs (AMD EPYC)."]}}